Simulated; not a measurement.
{"formula": "Zr3RhPd2Zn3", "space_group": "P-62m", "property": "plasma frequency and Fermi velocity", "method": {"name": "r²SCAN", "program": "The DFT code and BoltzTraP2 26.3.1", "known_error": "In our tests on 28 metals, its plasma frequencies missed the measured ones by 13% in the median and were mostly too high, most of all in the magnets Fe and FeSn, at 1.7 and 2.6 times the measured."}, "notes": ["BoltzTraP2 interpolated the bands from 315 irreducible k-points. The sums over the Fermi surface are at 300 K, without spin–orbit coupling. The plasma frequency is Drude's, unscreened. All electrons are taken to have one mean free path λ, which isn't calculated. Correlations that make electrons heavier are left out."], "structure": {"cell": {"a": 7.301, "c": 3.31}, "sites": [["Zr", "3f", 0.3811, 0, 0], ["Rh", "1a", 0, 0, 0], ["Pd", "2d", "1/3", "2/3", 0.5], ["Zn", "3g", 0.7209, 0, 0.5]], "relaxed_in": "r²SCAN", "starting_structure": "a calculated one from the Open Quantum Materials Database"}, "values": {"plasma_frequency_eV": 2.98, "rms_fermi_velocity_1e5_m_per_s": 3.0, "resistivity_times_mean_free_path_1e-16_ohm_m2": 17.9, "lowest_plasma_frequency_eV": 2.79, "highest_plasma_frequency_eV": 3.33, "resistivity_times_mean_free_path_along_best_axis_1e-16_ohm_m2": 14.4, "resistivity_times_mean_free_path_along_worst_axis_1e-16_ohm_m2": 20.4}, "ground_state": {"method": "r²SCAN", "program": "dft", "energy_above_hull_meV_per_atom": 40, "magnetic_order": "none"}, "notes_on_the_results": {"notes": ["The plasma frequency is 2.79 eV in the ab plane and 3.33 along c, with a root mean square of 2.98. On their own k-mesh, these sums have 0.64 states per eV and atom at the Fermi level.", "The resistivity times λ is 20.4 × 10⁻¹⁶ Ω m² in the ab plane and 14.4 along c, with a harmonic mean of 17.9."]}, "run_times": {"this_property": ["r²SCAN single point with band energies, 2 runs (9 atoms, 432 k-points): 30 s (bands at 64 k-points) and 41 s (bands at 132 k-points) on 4 vCPUs (AMD EPYC).", "r²SCAN single point with band energies, 3 runs (9 atoms, 432 k-points): from 14 s (bands at 315 k-points) to 21 s (bands at 320 k-points) on 16 vCPUs (AMD EPYC), summing to 55 s.", "BoltzTraP2, band interpolation and Boltzmann transport, 3 runs (9 atoms, 7 bands): from 4 s (64 irreducible k-points) to 4 s (315 irreducible k-points) on 4 vCPUs (AMD EPYC), summing to 12 s.", "Together these used 20 vCPU-minutes."]}}